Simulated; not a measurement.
{"formula": "Ca4Rh", "space_group": "Cmce", "property": "Bader charges", "method": {"name": "r²SCAN+rVV10, with Bader's analysis of the density", "program": "our DFT code", "known_error": "In our tests on over 100 crystals, our DFT code's and VASP's mean charges of an element differed by 0.01 e in the median, and by about 0.3 e at most, in perchlorates, where our DFT code's match a calculation with all the electrons."}, "notes": ["Sites are numbered by element in the order of the structure's list, and are given only where an element's atoms differ by 0.05 e or more.", "A Bader charge is not an oxidation state: in a salt it's usually smaller, and in an alloy it also counts how the atoms share the space.", "Our own script averages the atoms' charges, and gives any maximum of the density on a bond between two like atoms of a non-metal or metalloid to those atoms.", "Electrons between the atoms, as in an electride, count as an atom's unless the density has a maximum there."], "values": {"mean_charges_e": {"Ca": 0.83, "Rh": -3.3}, "charges_of_unlike_sites_e": {"Ca1": 1.11, "Ca2": 0.54}, "mean_basin_volumes_Å3": {"Ca": 27.9, "Rh": 64.0}}, "structure": {"cell": {"a": 7.911, "b": 13.605, "c": 6.525}, "sites": [["Ca", "8e", 0.25, 0.0803, 0.25], ["Ca", "8f", 0, 0.1639, 0.7625], ["Rh", "4a", 0, 0, 0]], "relaxed_in": "r²SCAN+rVV10", "starting_structure": "a calculated one from the Alexandria database"}, "ground_state": {"method": "r²SCAN+rVV10", "program": "our DFT code", "energy_above_hull_meV_per_atom": 37, "magnetic_order": "none"}, "run_times": {"this_property": ["Our DFT code, r²SCAN+rVV10 single point with Bader charges (10 atoms, 256 k-points): 12 s on 16 vCPUs (AMD EPYC)."]}}